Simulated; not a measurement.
{"formula": "SrInGaF6", "space_group": "P312", "property": "elastic stiffness", "method": {"name": "r²SCAN, from the stresses under strains of about 1% with the atoms relaxed, at 0 K", "program": "dft", "known_error": "In our tests of r²SCAN on semiconductors and insulators without moments, the bulk modulus was typically 6% from the measured one (167 crystals), and the shear modulus 4%, mostly too high (57)."}, "notes": ["The constants are the independent ones, in Voigt's notation, with x along a and y in the plane of a and b.", "The remaining notes are on the crystal's structure and ground state.", "The gap of a halide in r²SCAN is typically 25 to 35% too narrow, by our tests."], "caution": "Some of these results are doubtful; see the notes after them.", "structure": {"cell": {"a": 5.924, "c": 5.395}, "sites": [["Sr", "1a", 0, 0, 0], ["In", "1d", "1/3", "2/3", 0.5], ["Ga", "1e", "2/3", "1/3", 0], ["F", "6l", 0.3961, 0.0721, 0.8014]], "relaxed_in": "r²SCAN", "starting_structure": "a calculated one from the Alexandria database"}, "values": {"bulk_modulus_GPa": null, "shear_modulus_GPa": null, "young_modulus_GPa": null, "poisson_ratio": null, "elastically_stable": false, "elastic_constants_GPa": {"C11": 58.6, "C12": 59.9, "C13": 19.7, "C33": 21.1, "C44": 7.4, "C15": 2.5}, "density_g_per_cm3": 3.91}, "ground_state": {"method": "r²SCAN", "program": "dft", "energy_above_hull_meV_per_atom": 114, "magnetic_order": "none"}, "notes_on_the_results": {"notes": ["The crystal is mechanically unstable, and has no moduli: a strain in the proportions ε₄ = 0.3, ε₆ = 1 lowers its energy. That strain's stiffness is so near zero that a small error could reverse this."]}, "run_times": {"this_property": ["r²SCAN relaxation in a fixed cell for the elastic constants, 4 runs (9 atoms, 150 k-points): from 9 s (6 steps) to 17 s (4 steps) on 16 vCPUs (AMD EPYC), summing to 58 s.", "r²SCAN relaxation in a fixed cell for the elastic constants (9 atoms, 150 k-points, 1 step): 16 s on 4 vCPUs (AMD EPYC).", "Together these used 17 vCPU-minutes."]}}